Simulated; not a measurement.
{"formula": "K2Cu2PuTe4", "space_group": "C2/m", "property": "magnetic ground state among collinear orders", "method": {"name": "r²SCAN+rVV10", "program": "dft", "known_error": "On compounds of Ce, Yb and the actinides in our tests, it told rightly whether a magnet has a net moment or is an antiferromagnet in 29 of 41, and gave moments to 30 of 43 that have no magnetic order."}, "notes": ["The moments are spins alone, and a site's is that within a sphere whose radius is about 0.4 of its atom's shortest bond.", "A label such as Te1 counts that element's sites, in the structure's order.", "The values with spin–orbit coupling rest on a further run, with no atom moved and the spins started along c. All the others leave it out. A small change in an actinide's spin doesn't show that the coupling matters little.", "A partly filled 5f shell has several states in r²SCAN, and a calculation can end in one that is up to 0.1 eV per atom above the lowest, with another gap and another ranking of the magnetic orders. In our tests, r²SCAN's volumes for metals with moments on plutonium ran from 6% too small to 10% too large.", "The moments on plutonium are the spins alone, without the orbital moment, which opposes the spin and is usually as large or larger. The real moments on plutonium, and their order, may be quite different, and in many such metals they vanish. With five 5f electrons plutonium's real moment is about 1 μB at most, and with six it is zero, so a larger spin here doesn't mean a larger real moment.", "The fillings of the 5f orbitals in these states weren't compared, so some of the difference between them may not be a coupling of the spins.", "DFT can miss strong correlation in the 5f bands of plutonium, so the real states at the Fermi level may be quite different.", "r²SCAN+rVV10 can give a metal moments that are too large, or that the real one lacks, and can choose the wrong order."], "caution": "Some of these results are doubtful; see the notes after them.", "structure": {"cell": {"a": 15.773, "b": 4.252, "c": 8.431, "beta": 109.6}, "sites": [["K", "4i", 0.1318, 0, 0.5518], ["Cu", "4i", 0.3127, 0, 0.0063], ["Pu", "2a", 0, 0, 0], ["Te", "4i", 0.2048, 0, 0.1877], ["Te", "4i", 0.4748, 0, 0.2418]], "relaxed_in": "r²SCAN+rVV10", "starting_structure": "a calculated one from the Alexandria database"}, "values": {"magnetic_order": "antiferromagnetic", "kind_of_order_is_decided_in_this_method": true, "net_moment_μB_per_formula_unit": 0.0, "site_moments_μB": {"Pu": [4.73, -4.73], "Te1": [0.03, -0.03], "Te2": [0.08, -0.08]}, "with_spin_orbit": {"sizes_of_spin_moments_μB": {"Pu": 4.48}}, "without_it_on_the_same_k_points": {"sizes_of_spin_moments_μB": {"Pu": 4.73}}, "list_of_orders": [{"order": "the ground state's order (spins opposed in none of the Pu–Pu pairs at 4.29 Å, all at 8.22 Å and none at 8.36 Å)", "energy_meV_per_magnetic_atom": -41}, {"order": "spins opposed in none of the Pu–Pu pairs at 4.29 Å, all at 8.22 Å and half at 8.36 Å", "energy_meV_per_magnetic_atom": -41}, {"order": "spins opposed in none of the Pu–Pu pairs at 4.29 Å, all at 8.22 Å and all at 8.36 Å", "energy_meV_per_magnetic_atom": -41}, {"order": "spins opposed in all of the Pu–Pu pairs at 4.29 Å, half at 8.22 Å and all at 8.36 Å", "energy_meV_per_magnetic_atom": -17.5}, {"order": "parallel spins", "energy_meV_per_magnetic_atom": 0}]}, "ground_state": {"method": "r²SCAN+rVV10", "program": "dft", "energy_above_hull_meV_per_atom": 3}, "notes_on_the_results": {"notes": ["By their coarse meshes of k-points, the list's energies can be several meV off.", "Spins are parallel out to 4.25 Å, and opposed in all of the Pu–Pu pairs at 8.17 Å and in none at 8.43 Å. The spins form alternating (100) layers, 7.4 Å apart.", "This is the lowest state found from seven collinear starts. The list's distances and energies, per Pu, are from rougher runs with fewer k-points, on the structure relaxed from parallel spins. With the two compared states relaxed and with the full k-points, this state lies 53 meV per Pu below parallel spins. The list leaves out further states, from −15.5 up."]}}